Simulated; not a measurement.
{"formula": "ZrPd3", "space_group": "P6_3/mmc", "property": "relaxed structure and ground state", "method": {"name": "r²SCAN+D4", "program": "dft", "in_general": "The crystal is relaxed with density functional theory in a plane-wave PAW code, using r²SCAN+D4, with spin. That is r²SCAN, a meta-GGA functional, with the D4 correction for dispersion forces. DFT starts from a learned potential's guess (PET-MAD or PET-OMat) where that lies near the starting structure, and from the starting structure too where the guess goes far. A few collinear magnetic orders are tried wherever a moment survives, and the relaxation keeps the starting symmetry unless such an order lowers it. All this is at 0 K, for perfectly ordered crystals, without zero-point energy, spin–orbit coupling or a Hubbard U. D4 adds an attraction between pairs of atoms, whose strength goes by their elements, their numbers of neighbours and their estimated charges, and a term for triples. For many elements the pairs' strength can change abruptly with the number of neighbours, which put steps of up to 40 meV per atom in the energies of their measured crystals as we scaled the cells. Such steps turned up with Be, Na, Mg, K, Ca, Cr, Mn, Fe, Co, Ni, Rb, Sr, Tc, Ru, Pd, In, Sn, Cs, Ba, Eu, Re, Os, Tl and Pb, though seldom with some of them. Smaller ones, of up to about 7 meV per atom, also turned up with some of the other elements, most often Mo and W."}, "notes": ["The dispersion term of r²SCAN+D4 can change abruptly with an atom's number of neighbours. As we scaled measured crystals' cells, this put steps of up to 23 meV per atom in the energies of some with Pd. We didn't check this crystal or its elements' references for such a step. One could make its cell and energy wrong."], "structure": {"cell": {"a": 5.63, "c": 9.261}, "sites": [["Zr", "2a", 0, 0, 0], ["Zr", "2c", "1/3", "2/3", 0.25], ["Pd", "6g", 0.5, 0, 0], ["Pd", "6h", 0.8304, 0.6608, 0.25]], "relaxed_in": "r²SCAN+D4", "starting_structure": "a measured one from the Crystallography Open Database", "before_relaxation": {"space_group": "P6_3/mmc", "cell": {"a": 5.612, "c": 9.235}, "sites": [["Zr", "2a", 0, 0, 0], ["Zr", "2c", "1/3", "2/3", 0.25], ["Pd", "6g", 0.5, 0, 0], ["Pd", "6h", 0.833, 0.666, 0.25]]}}, "values": {"volume_Å3_per_atom": 15.89, "density_g_per_cm3": 10.72, "formation_energy_eV_per_atom": -0.844, "band_gap_eV": 0.0, "magnetic_order": "none"}, "measured": ["Measured at an unlisted temperature: a = 5.612 Å and c = 9.235 Å (Transactions of the Metallurgical Society of AIME 215, 976, 1959; COD 1523504). The relaxed volume is 0.9% larger. In the measured cell, the relaxed fractional coordinates put every atom within 0.03 Å of its measured place."], "notes_on_the_results": {"notes": ["Relaxed ZrPd₃: space group P6_3/mmc, 16 atoms in the primitive cell, 15.89 Å³ per atom, 10.72 g/cm³", "Neighbours: Zr1 has 12 Pd (6 at 2.82 and 6 at 2.85 Å) [cuboctahedron]. Zr2 has 12 Pd (6 at 2.82 and 6 at 2.83 Å) [anticuboctahedron]. Pd1 has 4 Zr (2 at 2.82 and 2 at 2.83 Å) and 8 Pd at 2.82 Å [cuboctahedron]. Pd2 has 8 Pd (2 at 2.77, 4 at 2.82 and 2 at 2.86 Å) and 4 Zr (2 at 2.82 and 2 at 2.85 Å) [anticuboctahedron]. The shortest Zr–Zr distance is 3.99 Å.", "Formation energy: −0.844 eV per atom, from ω-Zr (space group P6/mmm; r²SCAN+D4 puts this form 13 meV per atom lower than hcp Zr) and fcc Pd (space group Fm-3m, ferromagnetic in r²SCAN+D4, unlike the real metal; the moments lower it by about 10 meV per atom).", "Magnetism: no moments. No lower state came from starting with parallel spins.", "Band gap (r²SCAN+D4): none, so it is a metal. Its electrons could fill whole bands, but these overlap the next by at least 1.19 eV. The density of states at the Fermi level, averaged over about 0.1 eV, is 0.19 per eV per atom."]}, "run_times": {"this_calculation": ["r²SCAN+D4 single point, 5 runs (16 atoms): from 18 s (196 k-points, light settings) to 32 s (486 k-points) on 4 vCPUs (AMD EPYC), summing to 2.0 min.", "r²SCAN+D4 relaxation (16 atoms, 196 k-points, 6 steps): 21 s on 16 vCPUs (Intel Xeon).", "r²SCAN+D4 single point with band energies (16 atoms, 245 k-points, bands at 90 k-points): 9 s on 16 vCPUs (AMD EPYC).", "Together these used 16 vCPU-minutes."]}}